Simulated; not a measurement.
{"formula": "Ba2Np2O7", "space_group": "Imma", "property": "magnetic ground state among collinear orders", "method": {"name": "r²SCAN+U (U = 1 eV on Np)", "program": "dft", "known_error": "Our tests don't give its error for the magnetic order of a compound of Np or Pu, and it can choose the wrong order, or give one to a crystal that really has none."}, "notes": ["The moments are spins alone, and a site's is that within a sphere whose radius is about 0.4 of its atom's shortest bond.", "A label such as Np1 counts that element's sites, in the structure's order.", "The values with spin–orbit coupling rest on a further run, with no atom moved and the spins started along c. All the others leave it out. A small change in an actinide's spin doesn't show that the coupling matters little.", "The moments on neptunium are the spins alone, without the orbital moment, which opposes the spin and is usually as large or larger. The real moments on neptunium, and their order, may be quite different, or they may vanish.", "With spin–orbit coupling a gap in r²SCAN+U is usually too narrow, so it needn't be nearer the real one than the gap without."], "caution": "Some of these results are doubtful; see the notes after them.", "values": {"magnetic_order": "ferromagnetic", "kind_of_order_is_decided_in_this_method": true, "net_moment_μB_per_formula_unit": 4.0, "magnetisation_T": 0.25, "site_moments_μB": {"Np1": 1.76, "Np2": 1.86, "O1": -0.05, "O2": -0.09, "O3": -0.06}, "with_spin_orbit": {"sizes_of_spin_moments_μB": {"Np": {"from": 1.64, "to": 1.75}}, "net_spin_moment_μB_per_formula_unit": 3.8}, "without_it_on_the_same_k_points": {"sizes_of_spin_moments_μB": {"Np": {"from": 1.76, "to": 1.86}}, "net_spin_moment_μB_per_formula_unit": 4.0}, "list_of_orders": [{"order": "parallel spins", "energy_meV_per_magnetic_atom": 0}, {"order": "spins opposed in 1/4 of the Np1–Np2 pairs at 4.04 Å, half of the Np2–Np2 pairs at 4.10 Å and none of the Np1–Np1 pairs at 5.64 Å", "energy_meV_per_magnetic_atom": 2.1}, {"order": "spins opposed in 1/4 of the Np1–Np2 pairs at 4.04 Å, half of the Np2–Np2 pairs at 4.10 Å and half of the Np1–Np1 pairs at 5.64 Å", "energy_meV_per_magnetic_atom": 2.2}, {"order": "spins opposed in all of the Np1–Np2 pairs at 4.04 Å, none of the Np2–Np2 pairs at 4.10 Å and none of the Np1–Np1 pairs at 5.64 Å", "energy_meV_per_magnetic_atom": 9.8}]}, "structure": {"cell": {"a": 8.194, "b": 11.28, "c": 8.144}, "sites": [["Ba", "4a", 0, 0, 0], ["Ba", "4c", 0.25, 0.25, 0.25], ["Np", "4b", 0, 0, 0.5], ["Np", "4d", 0.25, 0.25, 0.75], ["O", "4e", 0, 0.25, 0.8416], ["O", "8h", 0, 0.0923, 0.2882], ["O", "16j", 0.2072, 0.1205, 0.5639]], "relaxed_in": "r²SCAN+U (U = 1 eV on Np)", "starting_structure": "a guess, made by putting other elements into another crystal's structure, and relaxing or resizing it with learned potentials"}, "ground_state": {"method": "r²SCAN+U", "program": "dft", "energy_above_hull_meV_per_atom": 15}, "notes_on_the_results": {"notes": ["By their coarse meshes of k-points, the list's energies can be several meV off.", "This is the lowest state found from 13 collinear starts. The list's distances and energies, per Np, are from rougher runs with fewer k-points, on the structure relaxed from parallel spins. With the full k-points, and relaxed only where that promised a gain, the best other state lies 2.1 meV per Np higher. The gap depends on the magnetic order: on the k-points of the final runs in r²SCAN+U, an order with opposed spins at +2.1 meV per Np has a gap about 0.3 eV wider than the given order's. The list leaves out further states, from +3.6 up.", "The electrons with a U may settle in several states, and this is the lowest that a search found in this cell."]}}